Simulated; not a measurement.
{"series": "H in the O vacancy + H on a nearby anion → the vacancy + H₂, in a cell of charge +2, at the vacancy that O117 leaves in a stack of amorphous Al₂O₃ on amorphous InGa₃Zn₂O₈, and in stacks made from the same glass, by the channel's share of In among In and Ga", "what_changes": "the channel's share of In among In and Ga, and with it the glass's own bonds and built-in field, as it rearranged when its cations were replaced. So a change between members is partly an accident of this small cell, and needn't have the sign of the mean over a film", "about": "These values are gathered from the members' own records, and the series may have further members that aren't given here. A pair of members is compared in the methods that have both. The methods disagree on it if two put it in opposite orders, each by more than any stated margin, and it's otherwise too close to tell if one is within that margin. Signs are counted likewise. A percentage is null where the mean size is within the margin. Agreement between methods doesn't show that they're right.", "quantities": [{"quantity": "the barrier from the start, in eV", "methods_and_checks": ["Plane-wave PAW DFT, with waves that fade out about a cutoff of 510 eV and end at 561, the one k-point (¼, ¼, ¼) and 0.01 eV of Gaussian smearing. A learned potential proposed each route, and r²SCAN and HSE06 each relaxed its ends and its elastic band, unless a member's note says otherwise. The other hybrids are single points on HSE06's path, and the other functionals on r²SCAN's. Each member has its own lowest route, so the partner atoms can differ, as well as what the series changes. A route has a start and an end. Each is this route's own local minimum, with the reactants or the products side by side, and their lowest form can lie well under it. Against 10 measured activation energies of H₂'s reaction with dangling bonds and of the H's loss, with zero-point terms, HSE06 was 0.35 eV off on average (16% of their size). That missed our marks, but beat predicting no change between like cases. The others' mean misses were: HISS 0.36 eV (17%), r²SCAN 0.39 eV (18%). At the Si and Ge of a channel, its barriers counted from H₂ in the gas were on average 0.33 eV too low (21%), and its energies to free an H atom 0.48 eV too high (18%). Some of the measured barriers count from H₂ dissolved in the oxide, which could move that first error by 0.1 eV (6%) either way. Those are all in Si, SiGe, SiC or SiO₂, and no other material's, passivant's or step's energy was checked."], "members": [{"member": "25%: a vacancy of O, with amorphous InGa₃Zn₂O₈", "note": "In r²SCAN another route's start, with the reactants placed otherwise, lies 0.17 eV under this one's, so the barrier from there is that much higher.", "HSE06": 1.21, "HISS": 1.24, "r²SCAN": 1.12}, {"member": "50%: a vacancy of O, with amorphous InGaZnO₄", "note": "In r²SCAN another route's end, with the products placed otherwise, lies 0.93 eV under this one's, so the barrier from there is that much higher. The two paths differ in whether In31–O106 changes, so some of the functionals' spread may come from that.", "HSE06": 1.39, "HISS": 1.44, "r²SCAN": 1.33}, {"member": "75%: a vacancy of O, with amorphous In₃GaZn₂O₈", "note": "The two paths differ in whether Zn47–O240 and In31–O218 change, so some of the functionals' spread may come from that.", "HSE06": 1.19, "HISS": 1.3, "r²SCAN": 1.15}], "agreement": {"margin": 0.05, "all methods": {"on_each_member's_sign": {"agree": 3, "disagree": 0}, "on_each_pair's_order": {"agree": 2, "disagree": 0, "too_close_to_tell": 1}}, "HISS against HSE06": {"on_each_member's_sign": {"agree": 3, "disagree": 0}, "on_each_pair's_order": {"agree": 2, "disagree": 0, "too_close_to_tell": 1}, "mean_difference": 0.0633, "mean_absolute_difference_as_percent_of_the_mean_size": 5.0, "mean_absolute_difference_in_changes_between_members_as_percent_of_their_mean_size": 40.0}, "r²SCAN against HSE06": {"on_each_member's_sign": {"agree": 3, "disagree": 0}, "on_each_pair's_order": {"agree": 2, "disagree": 0, "too_close_to_tell": 1}, "mean_difference": -0.0633, "mean_absolute_difference_as_percent_of_the_mean_size": 5.0, "mean_absolute_difference_in_changes_between_members_as_percent_of_their_mean_size": 25.0}}}, {"quantity": "the reverse barrier, in eV", "methods_and_checks": ["Plane-wave PAW DFT, with waves that fade out about a cutoff of 510 eV and end at 561, the one k-point (¼, ¼, ¼) and 0.01 eV of Gaussian smearing. A learned potential proposed each route, and r²SCAN and HSE06 each relaxed its ends and its elastic band, unless a member's note says otherwise. The other hybrids are single points on HSE06's path, and the other functionals on r²SCAN's. Each member has its own lowest route, so the partner atoms can differ, as well as what the series changes. A route has a start and an end. Each is this route's own local minimum, with the reactants or the products side by side, and their lowest form can lie well under it. Against 10 measured activation energies of H₂'s reaction with dangling bonds and of the H's loss, with zero-point terms, HSE06 was 0.35 eV off on average (16% of their size). That missed our marks, but beat predicting no change between like cases. The others' mean misses were: HISS 0.36 eV (17%), r²SCAN 0.39 eV (18%). At the Si and Ge of a channel, its barriers counted from H₂ in the gas were on average 0.33 eV too low (21%), and its energies to free an H atom 0.48 eV too high (18%). Some of the measured barriers count from H₂ dissolved in the oxide, which could move that first error by 0.1 eV (6%) either way. Those are all in Si, SiGe, SiC or SiO₂, and no other material's, passivant's or step's energy was checked."], "members": [{"member": "25%: a vacancy of O, with amorphous InGa₃Zn₂O₈", "note": "In r²SCAN another route's start, with the reactants placed otherwise, lies 0.17 eV under this one's, so the barrier from there is that much higher.", "HSE06": 0.43, "HISS": 0.45}, {"member": "50%: a vacancy of O, with amorphous InGaZnO₄", "note": "In r²SCAN another route's end, with the products placed otherwise, lies 0.93 eV under this one's, so the barrier from there is that much higher. The two paths differ in whether In31–O106 changes, so some of the functionals' spread may come from that.", "HSE06": 0.08, "HISS": 0.05, "r²SCAN": 0.14}, {"member": "75%: a vacancy of O, with amorphous In₃GaZn₂O₈", "note": "The two paths differ in whether Zn47–O240 and In31–O218 change, so some of the functionals' spread may come from that.", "HSE06": 0.59, "HISS": 0.53, "r²SCAN": 0.77}]}, {"quantity": "the reaction energy, in eV", "methods_and_checks": ["Plane-wave PAW DFT, with waves that fade out about a cutoff of 510 eV and end at 561, the one k-point (¼, ¼, ¼) and 0.01 eV of Gaussian smearing. A learned potential proposed each route, and r²SCAN and HSE06 each relaxed its ends and its elastic band, unless a member's note says otherwise. The other hybrids are single points on HSE06's path, and the other functionals on r²SCAN's. Each member has its own lowest route, so the partner atoms can differ, as well as what the series changes. A route has a start and an end. Each is this route's own local minimum, with the reactants or the products side by side, and their lowest form can lie well under it. Against 10 measured activation energies of H₂'s reaction with dangling bonds and of the H's loss, with zero-point terms, HSE06 was 0.35 eV off on average (16% of their size). That missed our marks, but beat predicting no change between like cases. The others' mean misses were: HISS 0.36 eV (17%), r²SCAN 0.39 eV (18%). At the Si and Ge of a channel, its barriers counted from H₂ in the gas were on average 0.33 eV too low (21%), and its energies to free an H atom 0.48 eV too high (18%). Some of the measured barriers count from H₂ dissolved in the oxide, which could move that first error by 0.1 eV (6%) either way. Those are all in Si, SiGe, SiC or SiO₂, and no other material's, passivant's or step's energy was checked."], "members": [{"member": "25%: a vacancy of O, with amorphous InGa₃Zn₂O₈", "note": "In r²SCAN another route's start, with the reactants placed otherwise, lies 0.17 eV under this one's, so the barrier from there is that much higher.", "r²SCAN": 0.66}, {"member": "50%: a vacancy of O, with amorphous InGaZnO₄", "note": "In r²SCAN another route's end, with the products placed otherwise, lies 0.93 eV under this one's, so the barrier from there is that much higher. The two paths differ in whether In31–O106 changes, so some of the functionals' spread may come from that.", "HSE06": 1.31, "HISS": 1.39, "r²SCAN": 1.19}, {"member": "75%: a vacancy of O, with amorphous In₃GaZn₂O₈", "note": "The two paths differ in whether Zn47–O240 and In31–O218 change, so some of the functionals' spread may come from that.", "HSE06": 0.61, "HISS": 0.77, "r²SCAN": 0.38}]}]}